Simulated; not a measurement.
{"formula": "Zn0.75Ni0.25O", "space_group": "P6_3mc", "property": "random alloy", "of": {"alloy": "Zn1-xNixO", "x": 0.25}, "method": {"name": "r²SCAN on a special quasirandom cell of 64 atoms, at 0 K and without the entropy of mixing; the gap is HSE06's without spin–orbit coupling, from that cell's highest filled level to its lowest empty one", "program": "The DFT code, and icet 4.0 for the arrangement", "known_error": "In our tests on 44 magnetic insulators of 3d metals, HSE06 missed the measured gap, mostly an edge of absorption, by 0.7 eV on average, and was usually too wide."}, "notes": ["Those differ slightly, which adds to the error of any difference between the runs, and can by itself fail a check.", "The gap is that of one small arrangement, whose outermost levels may lie on a few atoms, so it can differ in a larger cell.", "The cell's spins were started in the antiferromagnetic order that was found for NiO. No other start was tried, so a lower state may exist, and a real alloy's spins may be disordered. The mixing energy is taken from each end member's own lowest state, which for ZnO has no moments.", "Without a U, r²SCAN's gap in a compound with moments on an open d shell can be several times too narrow, or missing.", "HSE06 can hold up the moments of an open d shell, and open a false gap in a compound that is really a metal, or make a real gap far too wide.", "r²SCAN can choose the wrong magnetic order for an end member, or give one to a crystal that really has none.", "The distances are means over each shared site's 4 nearest atoms."], "values": {"band_gap_eV": 2.0, "mixing_energy_meV_per_atom": 75.1, "interaction_parameter_eV_per_shared_site": 0.801, "formation_energy_eV_per_atom": -1.428, "net_spin_moment_μB_per_atom": 0.0, "mean_sizes_of_spin_moments_in_atomic_spheres_μB": {"Ni": 1.58}, "density_g_per_cm3": 5.66, "volume_Å3_per_atom": 11.7, "volume_above_vegards_law_percent": 5.2, "mean_nearest_neighbour_distances_Å": {"Zn–O": 1.97, "Ni–O": 1.97}}, "structure": {"cell": {"a": 3.249, "c": 5.123}, "sites": [[{"Zn": 0.75, "Ni": 0.25}, "2b", "1/3", "2/3", 0], ["O", "2b", "1/3", "2/3", 0.3867]], "relaxed_in": "r²SCAN", "starting_structure": "one between the relaxed ZnO and NiO, both begun in the structure of ZnO, which is a measured one from the Crystallography Open Database"}, "ground_state": {"method": "r²SCAN", "program": "dft", "energy_above_hull_meV_per_atom": 91}, "notes_on_the_results": {"notes": ["NiO relaxes far from this structure, into space group Fm-3m, and the mixing energy and Vegard's law are taken from that form.", "Among measured and predicted phases the hull is of ZnO (P6_3mc) and another form of NiO (Fm-3m), and lies 16 meV per atom below those end members.", "The search for the arrangement kept half of the Ni atoms on the sites of each direction of spin, as a random alloy has them on average.", "The structure is the supercell's average, in ZnO's symmetry, and the atoms lie up to 0.22 Å from its sites. A learned potential took the relaxation's first steps, and DFT finished it.", "The formation energy is relative to ferromagnetic fcc Ni, hcp Zn and O₂ molecules.", "Another structure of this formula, one built by analogy with a form of Mg₃NiO₄, in space group Pm-3m, lies 10 meV per atom below the crystal. That structure has a formation energy of −1.438 eV per atom and 9.6 Å³ per atom, and is listed with 8 atoms in its primitive cell. On its own mesh of k-points, that structure's gap is 1.6 eV in r²SCAN (a full calculation may find another magnetic order, and a gap that differs by about 1 eV)."]}, "run_times": {"this_property": ["r²SCAN single point, 56 runs: from 4 s (4 atoms, 567 k-points, light settings) to 24 s (8 atoms, 240 k-points, spin-polarised, light settings) on 4 vCPUs, summing to 11 min.", "r²SCAN single point, 22 runs (spin-polarised): from 7 s (16 atoms, 288 k-points, light settings) to 16 min (64 atoms, 72 k-points) on 16 vCPUs, summing to 20 min.", "r²SCAN relaxation, 9 runs (4 atoms): from 5 s (245 k-points, 4 steps) to 22 s (490 k-points, spin-polarised, 4 steps) on 4 vCPUs, summing to 2.2 min.", "r²SCAN relaxation, 34 runs (spin-polarised): from 6 s (8 atoms, 128 k-points, 4 steps) to 3.2 min (64 atoms, 12 k-points, 3 steps) on 16 vCPUs, summing to 18 min.", "r²SCAN single point with band energies, 7 runs: from 4 s (4 atoms, 245 k-points, bands at 3 k-points) to 17 s (8 atoms, 600 k-points, bands at 90 k-points, spin-polarised) on 4 vCPUs, summing to 69 s.", "r²SCAN single point with band energies, 2 runs (64 atoms, 72 k-points, spin-polarised): 12 min (bands at 8 k-points) and 12 min (bands at 140 k-points) on 16 vCPUs (Intel Xeon).", "The learned potential PET-OMat, first guess at the structure, which DFT may not use (4 atoms): 11 s on 4 vCPUs (AMD EPYC).", "r²SCAN single point, 2 runs (4 atoms, 567 k-points, spin-polarised, light settings): 15 s to 1.7 min each on 4 vCPUs (AMD EPYC).", "The learned potential PET-OMat, relaxations of the shaken end members, with the choice of their supercell (64 atoms): 25 s on 4 vCPUs (Intel Xeon).", "icet and the learned potential PET-OMat, search for a special quasirandom structure, and its relaxation to start DFT from, 2 runs (64 atoms): 36 to 50 s each on 4 vCPUs.", "r²SCAN relaxation, unconverged, 2 runs (64 atoms, 12 k-points, spin-polarised, 6 steps): 4.2 to 5.0 min each on 16 vCPUs (Intel Xeon).", "HSE06 single point (64 atoms, 8 k-points, spin-polarised): 5.6 min on 32 vCPUs (Intel Xeon).", "Together these used 23 vCPU-hours.", "Its runs, timed or not, include those on its pure end members."]}}